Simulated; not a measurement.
{"formula": "Cs2MgGe3Se8", "space_group": "P2_12_12_1", "property": "the gap, split-off energies, and Rashba and valley splittings of an insulator", "method": {"name": "a study of the band edges with spin–orbit coupling, starting from the crystal as relaxed in r²SCAN+rVV10", "program": "dft", "settings": {"functional": "r2SCAN"}, "run_in": "r²SCAN with spin–orbit coupling", "as_run": ["The DFT code calculated the crystal again in r²SCAN with spin–orbit coupling, self-consistently and with no atom moved."], "in_general": "The DFT code finds the band edges self-consistently with spin–orbit coupling, on the ground state's structure. A Rashba or other linear coefficient is half the slope at which the spins' branches part, from where time reversal joins them. In r²SCAN, split-off energies lie typically 5% under the measurements in Carrier and Wei (arXiv:cond-mat/0403409). One giant Rashba splitting matches Sakano's photoemission (arXiv:1205.3005). The gaps are too narrow. The DFT code gives the levels and spins. Our own scripts take their differences and slopes, and take the crystal field out of a split-off energy by Hopfield's model."}, "notes": ["The DFT code calculated the crystal again in r²SCAN with spin–orbit coupling, self-consistently and with no atom moved."], "values": {"band_gap_with_spin–orbit_coupling_in_r²SCAN_in_eV": 1.9, "split-off_energy_of_the_valence_edge_in_r²SCAN_in_eV": null, "spin_splitting_at_the_valence_edge_in_r²SCAN_in_meV": 3, "linear_coefficient_of_the_valence_edge's_spin_splitting_in_r²SCAN_in_eV_Å": null, "share_of_Rashba's_pattern_in_the_valence_edge's_spins_in_r²SCAN_in_%": null, "share_of_the_valence_edge's_spins_on_one_axis_in_r²SCAN_in_%": null, "overall_share_of_the_valence_edge's_spins_on_one_axis_in_r²SCAN_in_%": null, "split-off_energy_of_the_conduction_edge_in_r²SCAN_in_eV": null, "spin_splitting_at_the_conduction_edge_in_r²SCAN_in_meV": 5, "linear_coefficient_of_the_conduction_edge's_spin_splitting_in_r²SCAN_in_eV_Å": 0.03, "share_of_Rashba's_pattern_in_the_conduction_edge's_spins_in_r²SCAN_in_%": 0, "share_of_the_conduction_edge's_spins_on_one_axis_in_r²SCAN_in_%": null, "overall_share_of_the_conduction_edge's_spins_on_one_axis_in_r²SCAN_in_%": null, "valley_splitting_of_the_valence_edge_in_r²SCAN_in_meV": 0}, "structure": {"cell": {"a": 7.677, "b": 12.608, "c": 17.796}, "sites": [["Cs", "4a", 0.2292, 0.1865, 0.3487], ["Cs", "4a", 0.243, 0.122, 0.947], ["Mg", "4a", 0.0151, 0.0013, 0.6531], ["Ge", "4a", 0.0136, 0.5252, 0.3459], ["Ge", "4a", 0.2363, 0.5527, 0.6767], ["Ge", "4a", 0.241, 0.5614, 0.0168], ["Se", "4a", -0.0026, 0.4007, 0.4496], ["Se", "4a", 0.0066, 0.9105, 0.2632], ["Se", "4a", 0.0074, 0.1247, 0.7679], ["Se", "4a", 0.0145, 0.1226, 0.5361], ["Se", "4a", 0.2203, 0.3688, 0.6409], ["Se", "4a", 0.2321, 0.1324, 0.151], ["Se", "4a", 0.2342, 0.3774, 0.0512], ["Se", "4a", 0.2397, 0.3703, 0.8427]], "relaxed_in": "r²SCAN+rVV10", "starting_structure": "a measured one from the Crystallography Open Database"}, "notes_on_the_results": {"notes": ["Band gap with the coupling: 1.90 eV, indirect, from a point near k = (0, 0, 0.33) to a point near k = (0, 0.17, 0), against 1.91 eV without it. At the conduction edge's k-point the direct gap is only 6.3 meV wider. Here k is in the reciprocal axes of the conventional cell.", "Without the coupling, neither edge is a threefold level that lies clear of the other bands, so no split-off energy is given.", "Spins at the valence edge: the band's two branches lie 3.5 meV apart. The edge lies 0.059 Å⁻¹ from the zone-boundary point k = (0, 0, 0.5), where time reversal makes them meet, and 4.4 meV higher than the band there. That is more than the splitting, so the edge has been moved by something else, and no linear coefficient describes it. Close to that point the band's branches part by 2αk, with α of 0.10 eV Å along [0 0 1] and next to nothing across it, which doesn't count as the edge's.", "Spins at the conduction edge: the band's two branches lie 5.0 meV apart. The edge lies 0.083 Å⁻¹ from Γ, where time reversal makes them meet, and under 1 meV lower than the band there. Near Γ they have no splitting that is linear in k, or one with a coefficient under 0.05 eV Å. The fit gives about 0.033, which is too small for this tool to resolve."]}, "run_times": {"this_calculation": ["r²SCAN single point, 2 runs (56 atoms): 20 s (8 k-points) and 93 s (45 k-points) on 16 vCPUs.", "r²SCAN single point with band energies, 3 runs (56 atoms, 8 k-points): from 98 s (bands at 16 k-points) to 2.5 min (bands at 27 k-points) on 16 vCPUs (AMD EPYC), summing to 5.9 min.", "r²SCAN+SOC single point with band energies (56 atoms, 8 k-points, with a search for the band edges over many further k-points): 30 min on 16 vCPUs (Intel Xeon).", "Together these used 10 vCPU-hours."]}}